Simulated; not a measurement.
{"step": "CHC* → C2* + H*", "face": "tetragonal WSi₂(112)", "about": "Part of a network of reactions for the thermal atomic layer deposition of WSi2 on itself. The slab was cut from the crystal at rev-vdW-DF2's lattice (a = 3.226, c = 7.858 Å), and is 8.4 Å thick, with its lowest 57% of atoms held and Si outermost. In rev-vdW-DF2 it had the lowest surface energy of 19 endings of 9 low-index faces that aren't polar, each in its smallest cell, at chemical potentials midway between those of the film's equilibria with its two neighbouring solids. In rev-vdW-DF2's tests of this slab with Cl, CO and an adatom, a finer k-mesh than the energies' moved an energy of adsorption by up to 0.005 eV (0.3%), a wider cell (where the site was the same) by 0.04 eV (2.4%), and more held layers by 0.09 eV (5.5%), where the percentages are of those energies' mean size. Its outer atoms shift off their symmetric places, in patterns that lie within 0.02 eV a cell of one another. The film is taken to be this form of the crystal, though it may grow in another, or be amorphous.", "method": "Plane-wave PAW DFT in our DFT code. rev-vdW-DF2 made the structures and vibrations, from starts that learned potentials proposed, and r²SCAN+rVV10, optB88-vdW and RPBE are single points on those structures. optB88-vdW is close kin to rev-vdW-DF2, so their agreement shows little, and RPBE has no dispersion, so it binds large fragments too weakly. A star marks what is adsorbed. Each fragment is alone in its cell on a clean face, where a film that grows is crowded and rough. Energies are electronic, with no zero-point energy unless they say so. The slab is W24Si60, with its lowest 48 atoms held, in a cell of 1.24 nm² by 22.5 Å, with a dipole correction. Its k-mesh is 2×2 shifted for structures and 3×3 for energies, which are extrapolated from a Gaussian smearing of 0.2 eV. Each energy had a search for lower electronic states. rev-vdW-DF2's also tested for a magnet, and the other methods have spin only where it found one. Wavenumbers are with the slab held still, so by the reduced mass the stretch of a bond to one of its atoms is too low, by up to about half where that atom is much the lighter. Reactants and products are each at their lowest found, and apart, from runs that aren't among those timed here. Atoms count as bonded within 1.22 times the sum of their covalent radii plus 0.1 Å, and hollows of different stacking aren't told apart.", "search": "The learned potential PET-MAD began 18 scans and 40 guesses with the bonds half made, and refined the lowest, which it also tried at 24 other places. Another learned potential climbed from 32 copies of the lowest tops. DFT tried 2 of the lowest paths, and a lower one may exist. Moves between sites and conformers are taken to be faster than the step. One calculator jumped between all these structures, which is the likely cause of any warning on its trajectory's energy.", "known_errors": ["Against 15 barriers of small molecules on Ru, Rh, Ir and NiAl, derived from measurements (three are those of functionals that match molecular beams, one of them RPBE), the mean absolute error was 0.41 eV (46% of the mean size) in rev-vdW-DF2, 0.50 (55%) in r²SCAN+rVV10, 0.35 (39%) in optB88-vdW and 0.16 (18%) in RPBE. On average rev-vdW-DF2 put the 7 from the gas 0.56 eV (77%) too low, the 5 splittings on the surface 0.29 eV (31%) too low and the 3 recombinations 0.28 eV (22%) too high. In rev-vdW-DF2, 29 differences between them of over 0.2 eV (0.87 on average) were 58% off, and 86% had the right sign. So rev-vdW-DF2 missed our pass mark (0.2 eV and 25%, with differences under 50% off and 85% right in sign). RPBE met it. Trends between faces are barely tested. No measured case had a halogen, a precursor or a large ligand, or was on Mo or a silicide.", "A random 162 steps were searched again on PET-MAD alone, about three times as hard and from another seed. In rev-vdW-DF2 its top was over 0.1 eV lower (about 14% of a typical barrier) in 24, and that much higher in 11. Only 10 of the lower ones were converged saddles that lead to the products, and those were at most 0.5 eV lower.", "As a test of the program alone, VASP made r²SCAN+rVV10 single points on the same structures for 1099 steps of smaller fragments without spin. Its barriers differed from our DFT code's by a mean 0.004 eV (0.6% of their mean size), and by at most 0.03."], "outcome": "The top is a saddle that was converged on DFT's forces, with a negative curvature along its mode. DFT relaxations from its two sides gave the structures before and after it. Those could stop at 0.05 eV/Å, so either may be a shelf and no true minimum.", "top_above_the_reactants_eV": {"rev-vdW-DF2": 1.86, "r²SCAN+rVV10": 1.91, "optB88-vdW": 1.89, "RPBE": 1.86, "range": "0.05 eV, 3% of their mean size (0.05 eV without RPBE)"}, "reaction_energy_eV": {"rev-vdW-DF2": 1.04, "r²SCAN+rVV10": 1.08, "optB88-vdW": 1.01, "RPBE": 1.01, "range": "0.07 eV, 7% of their mean size (0.07 eV without RPBE)", "signs": "agree"}, "rates": {"about": "By transition-state theory, at kT/h over the highest in free energy of the top and the two sides, with no tunnelling, diffusion or count of equivalent paths. Where two fragments meet, a constant is per site, and is to be multiplied by both coverages. The adsorbate's atoms vibrate harmonically on a rigid slab, with imaginary modes and those under 50 cm⁻¹ raised to that, which understates the entropy of what is loosely bound.", "°C": [200, 300, 400], "forward": {"rev-vdW-DF2_zero_point_change_to_the_top_eV": -0.17, "rev-vdW-DF2_prefactor_over_the_top_at_300_°C_per_s": "2.0e+13", "log10_rate_constant_per_s": {"rev-vdW-DF2": [-4.8, -1.6, 0.7], "r²SCAN+rVV10": [-5.3, -2.0, 0.4], "optB88-vdW": [-5.1, -1.8, 0.5], "RPBE": [-4.8, -1.5, 0.7], "range": [0.5, 0.5, 0.3], "range_without_RPBE": [0.5, 0.4, 0.3]}}, "backward": {"rev-vdW-DF2_zero_point_change_to_the_top_eV": -0.05, "rev-vdW-DF2_prefactor_over_the_top_at_300_°C_per_s": "1.0e+13", "log10_rate_constant_per_s": {"rev-vdW-DF2": [4.7, 6.2, 7.2], "r²SCAN+rVV10": [4.7, 6.2, 7.2], "optB88-vdW": [4.1, 5.7, 6.8], "RPBE": [4.5, 6.0, 7.1], "range": [0.6, 0.5, 0.4], "range_without_RPBE": [0.6, 0.5, 0.4]}}}, "in_rev-vdW-DF2": {"apart": {"CHC*": "C to 2 Si and 1 W; C to 1 Si and 1 W", "C2*": "C to 1 Si and 1 W; C to 2 Si and 1 W", "H*": "H to 1 Si"}, "along_the_path": {"before": {"eV_against_the_top_on_the_structures_mesh": -0.8, "parting_C2–H3_Å": 1.1, "bonded": "C to 2 Si and 1 W; C to 1 Si and 1 W"}, "top": {"eV_against_the_top_on_the_structures_mesh": 0.0, "parting_C2–H3_Å": 1.55, "bonded": "C to 1 Si and 1 W (×2); H to 1 Si"}, "after": {"eV_against_the_top_on_the_structures_mesh": -0.5, "parting_C2–H3_Å": 2.81, "bonded": "C to 1 Si and 1 W (×2); H to 1 Si"}}, "at_the_top": {"bonds_to_the_slab_Å": {"C1–Si(s)": [1.79], "C1–W(s)": [2.25], "C2–Si(s)": [1.88], "C2–W(s)": [2.36], "H3–Si(s)": [1.67]}, "own_bonds_Å": {"C1–C2": 1.33}, "bader_charge_e": -2.18, "bader_charges_e": {"C1": -1.06, "C2": -0.83, "H3": -0.29}, "work_function_eV": {"clean": 4.63, "with_it": 4.65}, "d_band_centre_of_the_bonded_atoms_when_clean_eV": -0.31, "largest_move_of_a_slab_atom_Å": 0.2, "wavenumbers_cm-1": "1022i 238 350 436 447 601 882 1317 1524", "structure_Å": "C1 0.00 0.00 0.82; C2 0.31 1.29 0.82; H3 1.73 1.66 1.31; W(s) 0.91 0.28 -1.22; Si(s) -0.45 -1.54 0.02; Si(s) -0.03 2.71 -0.36; Si(s) 2.85 1.76 0.08"}}, "run_times": ["a search for a fragment's poses with the learned potential PET-MAD (87 atoms): 159 s on 16 vCPUs (AMD EPYC).", "a search for a step's saddles with the learned potential PET-MAD (87 atoms): 503 s on 16 vCPUs (Intel Xeon).", "rev-vdW-DF2 search for a saddle and its ends in our DFT code, with the learned potential PET-MAD choosing the steps (87 atoms): 471 s on 16 vCPUs (AMD EPYC).", "rev-vdW-DF2 relaxation of a slab in our DFT code (84 atoms): 26 s on 16 vCPUs (AMD EPYC).", "rev-vdW-DF2 single point on a slab in our DFT code, with a search for lower electronic states, 3 runs (84 to 87 atoms): 18 to 700 s each on 16 vCPUs (AMD EPYC, Intel Xeon).", "r²SCAN+rVV10 single point on a slab in our DFT code, with a search for lower electronic states, 2 runs (84 to 87 atoms): 68 to 88 s each on 16 vCPUs (AMD EPYC).", "optB88-vdW single point on a slab in our DFT code, with a search for lower electronic states, 2 runs (84 to 87 atoms): 23 to 45 s each on 16 vCPUs (AMD EPYC).", "RPBE single point on a slab in our DFT code, with a search for lower electronic states, 2 runs (84 to 87 atoms): 18 to 43 s each on 16 vCPUs (AMD EPYC, Intel Xeon).", "searches for saddles and their ends with a learned potential, and not DFT (87 atoms): 24 s on one shared H100.", "rev-vdW-DF2 force constants of an adsorbate by finite differences in our DFT code (87 atoms): 486 s on 16 vCPUs (AMD EPYC)."]}